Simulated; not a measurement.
{"title": "Sb(CH₃)₃(g) → Sb(CH₃)₂* + CH₃*, at a threefold atom at the trench's edge and the dimer atom that it bears (bare Ga and bare As) on GaAs(001)-β2(2×4)", "sort": "dissociative adsorption", "process": "epitaxy on GaAs from the vapour, or its doping, pretreatment or contamination", "equation": "Sb(CH₃)₃(g) → Sb(CH₃)₂* + CH₃*", "surface": "GaAs(001)-β2(2×4): two As dimers on top and one in a trench. It is clean. The site is a threefold atom at the trench's edge and the dimer atom that it bears (Ga and As), which are bare. In the equation, * marks a group on the surface.", "molecules": ["trimethylantimony"], "series": [{"series": "dissociative adsorption, as the reaction changes (crystal: GaAs; face: (001)-β2(2×4); cover of the other sites: none; at a threefold atom at the trench's edge and the dimer atom that it bears (bare Ga and bare As))", "what_changes": "the reaction", "here": "Sb(CH₃)₃(g) → Sb(CH₃)₂* + CH₃*"}, {"series": "dissociative adsorption, as the site changes (reaction: Sb(CH₃)₃(g) → Sb(CH₃)₂* + CH₃*; crystal: GaAs; face: (001)-β2(2×4); cover of the other sites: none)", "what_changes": "the site", "here": "at a threefold atom at the trench's edge and the dimer atom that it bears (bare Ga and bare As)"}, {"series": "dissociative adsorption, as the crystal changes (reaction: Sb(CH₃)₃(g) → Sb(CH₃)₂* + CH₃*; face: (001)-β2(2×4); cover of the other sites: none; site: a threefold atom at the trench's edge and the dimer atom that it bears)", "what_changes": "the crystal", "here": "GaAs, at a threefold atom at the trench's edge and the dimer atom that it bears (bare Ga and bare As)"}], "method": {"slab": "The slab has 7 atomic layers, and was built at the bulk's r²SCAN+rVV10 lattice constants. Its lowest two layers are held, as is the underside's ending of H on three dangling bonds in four. The top's reconstruction and cover were chosen, and weren't tested against others. For this record DFT relaxed all but the 56 held atoms of the slab's 124 (Ga₄₄As₅₆H₂₄), in a periodic cell of 15.97 by 15.97 Å at 90° (2.55 nm²) that is 25 Å high.", "dft": "Plane-wave PAW DFT in our DFT code, with a cutoff of 510 eV (around which the plane waves fade out), the single k-point (0.25, 0.25), Gaussian smearing of 0.02 eV and a dipole correction. Each gas is one molecule in a box, at the same cutoff. Structures were converged on r²SCAN+rVV10's own forces, to 0.03 eV/Å unless a doubt says otherwise, by our optimiser, in which a learned potential only chooses the next point. Each energy is then a single point with a search for lower electronic states, magnetic ones included. The values in HSE06-D3(BJ), rev-vdW-DF2 and RPBE are such single points on r²SCAN+rVV10's structures, and not those methods' own minima or saddles. RPBE has no dispersion term, so can put a state that dispersion binds, as it does a large adsorbed molecule, far too high.", "search": "Paths were searched with the potential PET-MAD (PET-MAD-S 1.6, learned from r²SCAN without spin), with D3(BJ) added. From 2 choices of reacting atoms it relaxed 112 poses with the bonds half made, tried to climb from 20 of them to saddles, and drove the bonds from 10 other starts, and found 11 paths, repeats included. The choices were of these sorts: Sb(CH₃)₂ goes to the Ga atom and CH₃ to the As atom; Sb(CH₃)₂ goes to the As atom and CH₃ to the Ga atom. 3 of the lowest paths were then tried in DFT. The record gives one that runs downhill from the gas if there is one, and otherwise the lowest, preferring those without side reactions. Each saddle has a negative curvature in DFT, and was followed down on both sides. A lower path, or another reaction altogether, may exist. Any barrier between the gas and the path's start wasn't searched for in DFT.", "zero_point_terms": "They are harmonic, from the vibrations of 19 atoms at and around the reacting bonds, with all the others held. Each is for r²SCAN+rVV10's own states, and needn't suit a method whose value is between others.", "warnings": "The optimiser's points go through the program's interface for dynamics, which can warn of a trajectory's energy whenever the search jumps to an unrelated structure. A real change of electronic state at a given structure shows against its single point, and is then listed as a doubt."}, "known_errors": ["This sort of step missed our check against measurements. Against 3 measured activation energies of hydrides' and HCl's sticking on Si(001) and Ge(001), with zero-point terms added and the lowest of our mechanisms for each, r²SCAN+rVV10 was off by 0.33 eV on average (98% of their mean size), and too low in each. On the same structures the error was 0.26 eV (77%) in HSE06-D3(BJ), 0.21 eV (62%) in rev-vdW-DF2, 0.19 eV (57%) in RPBE. An apparent activation energy of sticking is only a rough measure of the saddle's energy from the gas.", "In 94 random steps of this kind, a second search with two to four times the tries found a path more than 0.1 eV lower, or one with no barrier, in 6, where barriers averaged 1.0 eV. Six slower ones hadn't ended, and neither search can find a mechanism that wasn't among its routes.", "On our structures, mostly of non-metals, VASP's single points repeated 133 of r²SCAN+rVV10's barriers to 0.008 eV on average (1% of their mean size), and 159 reaction energies to 0.012 eV (1%). A finer k-mesh moved such values by under 0.01 eV on average (under 1%), and by 0.17 eV at most.", "Energies are electronic ones, extrapolated to no smearing, with no zero-point, thermal or entropy terms and no spin–orbit coupling. They hold for this slab and coverage, and the slab's size wasn't varied for this case."], "doubts": ["Some of these results are doubtful; see the notes after them."], "reacting_bonds": {"site_and_mechanism": "Sb(CH₃)₂ goes to the As atom and CH₃ to the Ga atom", "bonds_to_form": ["Sb125–As4", "C126–Ga14"], "bonds_to_break": ["Sb125–C126"]}, "outcome": "One saddle was found on the path.", "values": [{"quantity": "barrier", "definition": "The energy of the saddle less that of the adsorbed complex. The path itself starts 0.70 eV above the latter, and no barrier between those two was calculated.", "eV": {"r²SCAN+rVV10": 1.76, "HSE06-D3(BJ)": 1.94, "rev-vdW-DF2": 1.65, "RPBE": 1.75}, "agreement": "The slab's 3 methods with dispersion span 0.29 eV, or 16% of r²SCAN+rVV10's value.", "zero_point_term_to_add_eV": {"r²SCAN+rVV10": -0.04}}, {"quantity": "saddle's energy from the gas", "definition": "The energy of the saddle less that of the reactants apart. It's negative where the saddle lies below the gas's level.", "eV": {"r²SCAN+rVV10": 0.55, "HSE06-D3(BJ)": 0.4, "rev-vdW-DF2": 0.67, "RPBE": 1.54}, "agreement": "The slab's 3 methods with dispersion agree on the sign, and span 0.27 eV, or 49% of r²SCAN+rVV10's value. RPBE, without dispersion, has the same sign as r²SCAN+rVV10.", "zero_point_term_to_add_eV": {"r²SCAN+rVV10": 0.01}}, {"quantity": "reverse barrier", "definition": "The energy of the saddle less that of the path's end.", "eV": {"r²SCAN+rVV10": 1.97, "HSE06-D3(BJ)": 2.09, "rev-vdW-DF2": 1.83, "RPBE": 1.84}, "agreement": "The slab's 3 methods with dispersion span 0.26 eV, or 13% of r²SCAN+rVV10's value.", "zero_point_term_to_add_eV": {"r²SCAN+rVV10": -0.02}}, {"quantity": "adsorption energy", "definition": "The energy of the adsorbed complex less that of the reactants apart. It's negative where the gas binds, before it reacts. Only places near the reacting sites were searched.", "eV": {"r²SCAN+rVV10": -1.21, "HSE06-D3(BJ)": -1.54, "rev-vdW-DF2": -0.99, "RPBE": -0.21}, "agreement": "The slab's 3 methods with dispersion agree on the sign, and span 0.55 eV, or 45% of r²SCAN+rVV10's value. RPBE, without dispersion, has the same sign as r²SCAN+rVV10.", "zero_point_term_to_add_eV": {"r²SCAN+rVV10": 0.06}}, {"quantity": "reaction energy", "definition": "The energy of the path's end less that of the reactants apart. It's negative where the step releases energy. The product is the minimum in which this path ends, and may not be the lowest.", "eV": {"r²SCAN+rVV10": -1.42, "HSE06-D3(BJ)": -1.7, "rev-vdW-DF2": -1.16, "RPBE": -0.29}, "agreement": "The slab's 3 methods with dispersion agree on the sign, and span 0.54 eV, or 38% of r²SCAN+rVV10's value. RPBE, without dispersion, has the same sign as r²SCAN+rVV10.", "zero_point_term_to_add_eV": {"r²SCAN+rVV10": 0.03}}], "rate_constants": {"about": "log₁₀ of rates in s⁻¹ over one saddle at one site, by harmonic transition-state theory. Each takes its method's energies, and r²SCAN+rVV10's quantum vibrations of the atoms that the zero-point terms cover, with those under 50 cm⁻¹ raised to that. The spread is that of the methods with dispersion. It isn't the whole error, since tunnelling, other paths, anharmonic motion and the other atoms' entropy are left out. None is given where a barrier is too low for the theory, or from a molecule that the method binds by under 3kT. They haven't been checked against measurements, and aren't rates of growth or etching.", "tables": [{"of": "From the gas over the saddle. It's for a free site and an ideal gas at 1 Torr, and holds while adsorbed molecules mostly desorb again. None is given where they would mostly fill the site.", "rates": [{"celsius": 400, "log10_per_second": {"r²SCAN+rVV10": -4.4, "HSE06-D3(BJ)": -3.3, "rev-vdW-DF2": -5.3, "RPBE": -11.9}, "spread_in_decades": 2.0}, {"celsius": 550, "log10_per_second": {"r²SCAN+rVV10": -3.5, "HSE06-D3(BJ)": -2.6, "rev-vdW-DF2": -4.2, "RPBE": -9.6}, "spread_in_decades": 1.6}, {"celsius": 700, "log10_per_second": {"r²SCAN+rVV10": -2.9, "HSE06-D3(BJ)": -2.1, "rev-vdW-DF2": -3.5, "RPBE": -8.0}, "spread_in_decades": 1.4}]}, {"of": "From the adsorbed complex over the saddle. The molecule can desorb instead, so this doesn't rank gases by how readily they react.", "rates": [{"celsius": 400, "log10_per_second": {"r²SCAN+rVV10": -0.7, "HSE06-D3(BJ)": -2.0, "rev-vdW-DF2": 0.1, "RPBE": null}, "spread_in_decades": 2.1}, {"celsius": 550, "log10_per_second": {"r²SCAN+rVV10": 1.6, "HSE06-D3(BJ)": 0.6, "rev-vdW-DF2": 2.3, "RPBE": null}, "spread_in_decades": 1.7}, {"celsius": 700, "log10_per_second": {"r²SCAN+rVV10": 3.3, "HSE06-D3(BJ)": 2.4, "rev-vdW-DF2": 3.8, "RPBE": null}, "spread_in_decades": 1.4}]}, {"of": "Backwards from the path's end over the saddle.", "rates": [{"celsius": 400, "log10_per_second": {"r²SCAN+rVV10": -2.4, "HSE06-D3(BJ)": -3.4, "rev-vdW-DF2": -1.4, "RPBE": -1.5}, "spread_in_decades": 2.0}, {"celsius": 550, "log10_per_second": {"r²SCAN+rVV10": 0.3, "HSE06-D3(BJ)": -0.5, "rev-vdW-DF2": 1.1, "RPBE": 1.0}, "spread_in_decades": 1.6}, {"celsius": 700, "log10_per_second": {"r²SCAN+rVV10": 2.1, "HSE06-D3(BJ)": 1.4, "rev-vdW-DF2": 2.8, "RPBE": 2.8}, "spread_in_decades": 1.4}]}]}, "states": {"about": "All of these are r²SCAN+rVV10's, unless a key names another method. An atom's number is its place in the cell, and a bonded neighbour is any atom within about 1.3 times the sum of the covalent radii, which at a saddle can be a mere contact. Energies count from the surface before the step, with any arriving gas far away. An imaginary wavenumber is from DFT's curvature along a direction that the optimiser's model gave, so its size is a lower limit. Bader's charges are left out where their basins were doubtful, and on a slab with covalent bonds between like atoms, where their signs can mislead. Löwdin's are on another scale, and are too positive by the electrons that their orbitals miss, as their mean shows. A slab's gap and edges are those of the whole thin slab at its k-points, surface states and underside included, so they aren't the material's own. Those points omit Γ, so they can overstate even the slab's gap, and serve only to compare states. Where a molecule has no bound empty level, its LUMO is a state of its box. The dipole is the whole cell's, and is positive where its positive end is on top.", "in_order": [{"state": "the surface before the step", "is": "a minimum", "bonded_neighbours_Å": {"As4": "Ga14 2.39, Ga13 2.52, As6 2.51", "Ga14": "As4 2.39, As31 2.41, As27 2.46"}, "loewdin_charges_e": {"As4": -0.03, "Ga14": 0.23, "mean of all atoms": 0.03}, "gap_eV": {"r²SCAN+rVV10": 1.57, "HSE06-D3(BJ)": 2.01}, "band_edges_from_the_vacuum_eV": {"r²SCAN+rVV10": {"highest_filled": -5.35, "lowest_empty": -3.77}, "HSE06-D3(BJ)": {"highest_filled": -5.56, "lowest_empty": -3.55}}, "dipole_e_Å": -0.84}, {"state": "the arriving gas", "is": "a molecule of SbC₃H₉", "lengths_Å": {"Sb125–C126": 2.16}, "bonded_neighbours_Å": {"Sb125": "C134 2.16, C130 2.16, C126 2.16", "C126": "H129 1.09, H127 1.09, H128 1.09, Sb125 2.16"}, "loewdin_charges_e": {"Sb125": 0.75, "C126": -0.71, "mean of all atoms": 0.03}, "homo_lumo_gap_eV": {"r²SCAN+rVV10": 5.38, "HSE06-D3(BJ)": 5.57}}, {"state": "the adsorbed complex", "is": "a minimum off the path, the lowest that was found with the gas whole, which may lie at another site", "energy_eV": -1.21, "lengths_Å": {"Sb125–C126": 2.14, "Sb125–Ga14": 2.75, "Sb125–As4": 3.93}, "bonded_neighbours_Å": {"As4": "Ga14 2.45, Ga13 2.49, As6 2.51", "Ga14": "As31 2.43, As4 2.45, As27 2.49, Sb125 2.75", "Sb125": "C130 2.14, C126 2.14, C134 2.14, Ga14 2.75", "C126": "H128 1.09, H129 1.09, H127 1.09, Sb125 2.14"}, "loewdin_charges_e": {"As4": -0.1, "Ga14": 0.0, "Sb125": 1.07, "C126": -0.71, "mean of all atoms": 0.03}, "gap_eV": {"r²SCAN+rVV10": 1.59, "HSE06-D3(BJ)": 2.02}, "dipole_e_Å": -0.36, "other_bonds_since_the_reactants": "Ga14–Sb125 formed"}, {"state": "the path's start", "is": "a minimum", "energy_eV": -0.51, "lengths_Å": {"Sb125–As4": 5.3, "C126–Ga14": 3.3, "Sb125–C126": 2.17}}, {"state": "the saddle", "is": "a saddle", "energy_eV": 0.55, "lengths_Å": {"Sb125–As4": 3.05, "C126–Ga14": 2.09, "Sb125–C126": 2.85}, "angles_deg": {"C126–Sb125–As4": 87, "Sb125–C126–Ga14": 78}, "imaginary_wavenumber_per_cm": 97, "bonded_neighbours_Å": {"As4": "Ga14 2.49, Ga13 2.51, As6 2.50, Sb125 3.05", "Ga14": "C126 2.09, As31 2.45, As4 2.49, As27 2.52, Sb125 3.17", "Sb125": "C130 2.15, C134 2.18, As4 3.05, Ga14 3.17", "C126": "H129 1.09, H128 1.09, H127 1.10, Ga14 2.09"}, "loewdin_charges_e": {"As4": -0.12, "Ga14": 0.18, "Sb125": 0.92, "C126": -0.7, "mean of all atoms": 0.03}, "gap_eV": {"r²SCAN+rVV10": 0.79, "HSE06-D3(BJ)": 1.18}, "dipole_e_Å": -0.15}, {"state": "the path's end", "is": "a minimum", "energy_eV": -1.42, "lengths_Å": {"Sb125–As4": 2.64, "C126–Ga14": 1.97, "Sb125–C126": 4.83}, "bonded_neighbours_Å": {"As4": "As6 2.49, Ga13 2.50, Ga14 2.51, Sb125 2.64", "Ga14": "C126 1.97, As31 2.47, As27 2.51, As4 2.51", "Sb125": "C130 2.17, C134 2.17, As4 2.64", "C126": "H129 1.09, H128 1.09, H127 1.09, Ga14 1.97"}, "loewdin_charges_e": {"As4": 0.02, "Ga14": 0.29, "Sb125": 0.66, "C126": -0.73, "mean of all atoms": 0.03}, "gap_eV": {"r²SCAN+rVV10": 1.56, "HSE06-D3(BJ)": 2.0}, "dipole_e_Å": -0.34}]}, "structures": {"about": "Positions in Å of the reacting groups and the atoms that hold them, with the vacuum along +z. The slab is periodic in its plane, so two bonded atoms may be printed a cell apart. The minima and saddles are r²SCAN+rVV10's.", "the path's start": "As4 8.03 6.71 15.61; As6 8.03 9.22 15.63; Ga13 6.08 6.19 14.11; Ga14 9.50 6.13 13.81; As27 10.08 3.98 12.76; As31 10.14 7.99 12.42; Sb125 12.77 4.92 17.16; C126 12.37 6.19 15.44; H127 11.35 6.58 15.53; H128 13.05 7.04 15.42; H129 12.49 5.61 14.52; C130 11.88 3.17 16.24; H131 10.80 3.31 16.19; H132 12.30 3.04 15.24; H133 12.09 2.29 16.85; C134 14.79 4.45 16.54; H135 15.13 3.57 17.08; H136 14.80 4.26 15.47; H137 15.45 5.29 16.78", "the saddle": "As4 8.02 6.76 15.52; As6 8.06 9.26 15.61; Ga13 6.07 6.17 14.05; Ga14 9.96 6.16 14.07; As27 10.05 4.00 12.79; As31 10.12 7.98 12.43; Sb125 10.52 6.19 17.19; C126 11.95 6.11 14.73; H127 12.28 6.21 13.69; H128 12.40 6.95 15.26; H129 12.32 5.16 15.09; C130 9.55 4.29 17.42; H131 8.47 4.41 17.53; H132 9.76 3.69 16.54; H133 9.98 3.79 18.29; C134 12.43 5.24 17.60; H135 12.42 5.11 18.69; H136 12.52 4.26 17.13; H137 13.27 5.87 17.32", "the path's end": "As4 8.04 6.80 15.28; As6 8.03 9.28 15.59; Ga13 5.98 6.18 14.03; Ga14 10.17 6.12 14.13; As27 10.07 4.00 12.78; As31 10.13 7.93 12.46; Sb125 7.71 6.02 17.78; C126 11.80 6.14 15.22; H127 12.67 6.16 14.55; H128 11.83 7.02 15.86; H129 11.87 5.24 15.84; C130 6.54 4.29 17.24; H131 5.49 4.55 17.15; H132 6.91 3.88 16.29; H133 6.67 3.53 18.01; C134 9.55 4.88 17.85; H135 9.53 4.27 18.75; H136 9.61 4.23 16.98; H137 10.41 5.55 17.88"}, "notes_on_the_results": {"doubts": ["The path's start lies 0.70 eV above the adsorbed complex. No path up to it was converged, so a higher saddle may lie there. Or a much easier way may start from that complex.", "Another proposed path, which might be lower, came to nothing in DFT. A fragment took another site first."]}, "run_times": ["relaxations with the learned potential PET-MAD and D3(BJ) (124 atoms): 31 s on 8 vCPUs (AMD EPYC).", "search for the step's paths with the learned potential PET-MAD and D3(BJ) (137 atoms): 3,563 s on 16 vCPUs (AMD EPYC).", "r²SCAN+rVV10 relaxation in our DFT code, with the learned potential PET-MAD choosing the steps, 3 runs (124 to 137 atoms): 70 to 344 s each on 16 vCPUs (AMD EPYC, Intel Xeon).", "r²SCAN+rVV10 single point in our DFT code, with a search for lower electronic states, 6 runs (124 to 137 atoms): 188 to 597 s each on 16 vCPUs (AMD EPYC, Intel Xeon).", "r²SCAN+rVV10 relaxation of a molecule in our DFT code, with the learned potential PET-MAD choosing the steps (13 atoms): 42 s on 8 vCPUs (AMD EPYC).", "r²SCAN+rVV10 single point of a molecule in our DFT code, with a search for lower electronic states (13 atoms): 45 s on 8 vCPUs (AMD EPYC).", "r²SCAN+rVV10 search for saddles and their ends in our DFT code, with the learned potential PET-MAD choosing the steps (137 atoms): 22,893 s on 16 vCPUs (AMD EPYC).", "rev-vdW-DF2 single point of a molecule in our DFT code, with a search for lower electronic states (13 atoms): 38 s on 8 vCPUs (Intel Xeon).", "RPBE single point of a molecule in our DFT code, with a search for lower electronic states (13 atoms): 15 s on 8 vCPUs (Intel Xeon).", "HSE06-D3(BJ) single point of a molecule in our DFT code, with a search for lower electronic states (13 atoms): 32 s on 8 vCPUs (Intel Xeon).", "rev-vdW-DF2 single point in our DFT code, with a search for lower electronic states (124 atoms): 120 s on 16 vCPUs (AMD EPYC).", "RPBE single point in our DFT code, with a search for lower electronic states (124 atoms): 113 s on 16 vCPUs (AMD EPYC).", "HSE06-D3(BJ) single point in our DFT code, with a search for lower electronic states (124 atoms): 36 s on one H200.", "rev-vdW-DF2 single points on 3 structures in our DFT code, with a search for lower electronic states (137 atoms): 714 s on 16 vCPUs (Intel Xeon).", "RPBE single points on 3 structures in our DFT code, with a search for lower electronic states (137 atoms): 744 s on 16 vCPUs (AMD EPYC 9755).", "HSE06-D3(BJ) single points on 3 structures in our DFT code, with a search for lower electronic states (137 atoms): 122 s on one H100.", "r²SCAN+rVV10 force constants by finite differences in our DFT code, 4 runs (124 to 137 atoms): 3,256 to 5,272 s each on 16 vCPUs (AMD EPYC, Intel Xeon).", "r²SCAN+rVV10 force constants by finite differences in our DFT code (13 atoms): 447 s on 8 vCPUs (AMD EPYC 9755)."]}